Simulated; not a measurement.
{"formula": "BiInTe3", "space_group": "P2_1/m", "property": "Seebeck coefficient against doping and temperature", "of": {"carriers": "electrons"}, "method": {"name": "Boltzmann equation at a constant relaxation time, on HSE06's bands with spin–orbit coupling, as our own script fitted them to its levels and r²SCAN's", "program": "The DFT code and BoltzTraP2 26.3.1", "known_error": "In our tests on five undoped semimetals at 300 K, it had the wrong sign in two, and missed the measured coefficients by 8 to 79 μV/K, while it gave another, Fe₂VAl, a false gap of about 1 eV. In later tests with the DFT code on ScAs and WSi₂, whose bands overlap by over 1 eV, it had the right signs, and missed their small coefficients by up to 7 μV/K. In our tests on 16 doped crystals with gaps under 1 eV in r²SCAN, it missed 66 measured coefficients by 20 μV/K in the median, and nine in ten by under 70. Our checks add no k-points between the lines that a note describes, so a value can occasionally be off by several times what they show, above all where many bands cross near an edge, as in a supercell."}, "notes": ["The undoped values hang on the gap, and the coefficient above all on the assumption that electrons and holes have the same relaxation time.", "Each mass is that of one parabolic band with as many electrons and the same conductivity or Seebeck coefficient. Those are of the electrons alone, and count the undoped crystal's own among them.", "While one sign of carrier conducts, the coefficient depends on how the relaxation time changes with energy, and not on its length. The second set of values has scattering in proportion to the density of states, which in doped crystals missed measurements by more, nearly always falling short, and sometimes had the wrong sign.", "The highest power factor is sought among the dopings of 10¹⁷ to 10²¹ per cm³ that give the coefficient the carriers' own sign, and leave the Fermi level within 0.5 eV of the gap.", "Doping only moves the Fermi level in the static crystal's bands, which is crude at 10²¹ per cm³. Phonon drag and polarons are left out, and whether the crystal can be so doped or so heated isn't calculated.", "The remaining notes are on the crystal's structure and ground state.", "The ground state's two gaps alone don't show whether spin–orbit coupling has inverted the bands.", "Without spin–orbit coupling, the gap in r²SCAN+rVV10 of a compound of Pb, Bi or Po can be far wider than the real one, as it is in PbTe and Bi₂Te₃.", "With spin–orbit coupling a gap in r²SCAN+rVV10 is usually too narrow, unless the bands are inverted, so it needn't be nearer the real one than the gap without."], "caution": "Some of these results are doubtful; see the notes after them.", "values": {"net_doping_per_cm3": [1e+18, 1e+19, 1e+20, 1e+21], "seebeck_coefficient_microvolt_per_K": {"300 K": [-388, -211, -63, null], "600 K": [-128, -218, -110, null], "900 K": [-83, -117, -137, null]}, "seebeck_coefficient_with_scattering_by_density_of_states_microvolt_per_K": {"300 K": [-350, -167, -43, null], "600 K": [-231, -216, -79, null], "900 K": [-174, -174, -104, null]}, "seebeck_coefficient_by_axis_microvolt_per_K": {"best conducting": {"300 K": [-398, -211, -63, null], "600 K": [-306, -267, -109, null], "900 K": [-212, -213, -141, null]}, "second": {"300 K": [-358, -213, -68, null], "600 K": [114, -107, -117, null], "900 K": [88, 37, -130, null]}, "third": {"300 K": [-378, -196, -10, null], "600 K": [-162, -196, -54, null], "900 K": [-119, -132, -108, null]}}, "conductivity_over_relaxation_time_1e18_per_ohm_m_s": {"300 K": [0.091, 0.87, 7.2, null], "600 K": [0.59, 0.99, 6.7, null], "900 K": [2.0, 2.2, 6.2, null]}, "conductivity_over_relaxation_time_by_axis_1e18_per_ohm_m_s": {"best conducting": {"300 K": [0.19, 1.9, 16, null], "600 K": [0.99, 2.0, 14, null], "900 K": [3.3, 4.0, 13, null]}, "second": {"300 K": [0.066, 0.62, 5.4, null], "600 K": [0.74, 0.86, 5.2, null], "900 K": [2.5, 2.5, 5.1, null]}, "third": {"300 K": [0.013, 0.12, 0.6, null], "600 K": [0.061, 0.11, 0.49, null], "900 K": [0.16, 0.18, 0.43, null]}}, "undoped_seebeck_coefficient_microvolt_per_K": {"300 K": -143, "600 K": -105, "900 K": -79}, "undoped_seebeck_coefficient_with_scattering_by_density_of_states_microvolt_per_K": {"300 K": -331, "600 K": -227, "900 K": -174}, "undoped_seebeck_coefficient_by_axis_microvolt_per_K": {"best conducting": {"300 K": -485, "600 K": -308, "900 K": -211}, "second": {"300 K": 256, "600 K": 144, "900 K": 93}, "third": {"300 K": -147, "600 K": -150, "900 K": -117}}, "undoped_conductivity_over_relaxation_time_1e18_per_ohm_m_s": {"300 K": 0.019, "600 K": 0.57, "900 K": 2.0}, "undoped_conductivity_over_relaxation_time_by_axis_1e18_per_ohm_m_s": {"best conducting": {"300 K": 0.03, "600 K": 0.91, "900 K": 3.3}, "second": {"300 K": 0.026, "600 K": 0.75, "900 K": 2.5}, "third": {"300 K": 0.0028, "600 K": 0.058, "900 K": 0.16}}, "undoped_carriers_of_each_sign_per_cm3": {"300 K": 1.5e+17, "600 K": 5.2e+18, "900 K": 2.1e+19}, "fermi_level_above_the_conduction_band_bottom_eV": {"300 K": [-0.06, 0.01, 0.14, null], "600 K": [-0.08, -0.04, 0.12, null], "900 K": [-0.06, -0.04, 0.1, null]}, "conductivity_mass_in_electron_masses": {"300 K": [0.32, 0.33, 0.39, null], "600 K": [0.37, 0.37, 0.42, null], "900 K": [0.42, 0.43, 0.47, null]}, "seebeck_mass_in_electron_masses": {"300 K": [0.49, 0.49, 0.46, null], "600 K": [0.47, 0.47, 0.44, null], "900 K": [0.45, 0.45, 0.43, null]}, "highest_power_factor_over_relaxation_time_1e10_W_per_m_K2_s": {"300 K": 4.3, "600 K": 9.0, "900 K": 12}, "doping_at_that_power_factor_per_cm3": {"300 K": 2e+19, "600 K": 5e+19, "900 K": 1e+20}, "seebeck_coefficient_at_that_power_factor_microvolt_per_K": {"300 K": -145, "600 K": -152, "900 K": -134}, "gap_of_these_bands_eV": 0.24}, "structure": {"cell": {"a": 8.136, "b": 4.28, "c": 11.215, "beta": 89.6}, "sites": [["Bi", "2e", 0.2075, 0.25, 0.4351], ["In", "2e", 0.4416, 0.25, 0.8756], ["Te", "2e", 0.0151, 0.25, 0.6734], ["Te", "2e", 0.5078, 0.25, 0.6381], ["Te", "2e", 0.7371, 0.25, 0.0193]], "relaxed_in": "r²SCAN+rVV10", "starting_structure": "a calculated one from the Alexandria database"}, "ground_state": {"method": "r²SCAN+rVV10", "program": "dft", "energy_above_hull_meV_per_atom": 109, "magnetic_order": "none"}, "notes_on_the_results": {"notes": ["The bands are r²SCAN's, corrected by a fit to HSE06's own levels at 36 k-points. Near the edges the fit misses a point that is left out of it by about 1 meV, on average.", "The bands have a gap of 0.24 eV, against a gap of 0.12 eV in r²SCAN with spin–orbit coupling. HSE06 was made self-consistent on a thin k-mesh, which can widen a narrow gap by about 0.05 eV.", "Within 0.3 eV of their bottom, the conduction bands have minima at Γ (one valley).", "The sums count the calculated bands' states within 1.2 eV of the band edges, with BoltzTraP2's limit on the Fermi function's argument (fd._FD_XMAX) set to 60. For the second set, our script finds the mean squared velocity at each energy in bins of 0.005 meV, on up to eight randomly shifted k-meshes.", "BoltzTraP2 interpolated the bands from 823 k-points that symmetry leaves distinct, and misses further points near the edges by about 1 meV. The crystal's lattice planes lie up to 11.2 Å apart, so each k-point near a band edge was put on a line of 12 across the zone, at right angles to those planes. As a check, the sums were repeated with lines of half as many, and with a Fourier series that is smoother from one line to the next, and on a coarser mesh of the interpolated bands, each time with other random shifts. That changes the given tables of Seebeck coefficients and conductivities by 1% or less, with a coefficient's size taken as at least 86 μV/K and at most 500.", "The undoped crystal's own electrons and holes change the coefficient by 10 μV/K or more up to 10¹⁸ per cm³ at 300 K, up to 10¹⁹ at 600 K and up to 10²⁰ at 900 K, and the second set's often at heavier doping and lower temperature too. Those values hang on the gap, and on giving electrons and holes the same relaxation time.", "A null Seebeck coefficient at one doping is where the Fermi level would lie over 0.5 eV beyond the gap, which wasn't calculated.", "The values without an axis are for grains of all orientations side by side. In so low a symmetry the axes are the conductivity's principal ones, which are found anew at each doping and temperature. It can conduct under 5% as well along the third as it does at best, so the coefficient there is of little use, and a few carriers of the other sign can set it.", "The remaining notes are on the crystal's structure and ground state.", "Started from a learned potential's guess instead, DFT relaxes the crystal into another form, with space group P2_1/m and 39.40 Å³ per atom, which is 39 meV per atom lower.", "Another structure of this formula, one built by analogy in space group P2_1/m too but with its atoms arranged differently, lies 77 meV per atom below the crystal."]}, "run_times": {"this_property": ["r²SCAN single point, 2 runs (10 atoms): 11 s (24 k-points) and 30 s (120 k-points) on 4 vCPUs.", "r²SCAN single point with band energies, 3 runs (10 atoms, 60 k-points): from 8 s (bands at 20 k-points) to 39 s (bands at 125 k-points) on 4 vCPUs, summing to 55 s.", "r²SCAN+SOC single point with band energies, 15 runs (10 atoms, 48 k-points): from 12 s (bands at 4 k-points) to 78 s (bands at 90 k-points) on 16 vCPUs, summing to 9.7 min.", "Gaussian-process model of a hybrid's correction to the bands, 3 runs: 2 to 3 s each on 4 vCPUs (AMD EPYC), summing to 8 s.", "HSE06+SOC single point with band energies, 2 runs (10 atoms, 8 k-points, light settings): 2.7 min (bands at 12 k-points) and 4.7 min (bands at 18 k-points) on 16 vCPUs (AMD EPYC).", "BoltzTraP2, band interpolation and Boltzmann transport, 4 runs (10 atoms, 7 bands): from 14 s to 42 s (both of those: 823 irreducible k-points) on 4 vCPUs (AMD EPYC), summing to 1.9 min.", "BoltzTraP2, band interpolation and search for valleys (10 atoms, 7 bands, 470 irreducible k-points): 11 s on 4 vCPUs (AMD EPYC).", "Together these used 4.8 vCPU-hours."]}}